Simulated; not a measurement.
{"material": "P-3m1 La₂O₃(0001) on Fm-3m Ir(110)", "what": "A dielectric film's permittivity, and the inverse capacitance of its ideal interface, calculated in r²SCAN+rVV10", "check_against_measurements": "The interface capacitance from this method failed its check against measurements, so it is only an ideal, abrupt interface's and shouldn't be taken for a real device's. On six measured capacitors it did worse than guessing, being about 60 m²/F too low for two of amorphous Al₂O₃, for which sapphire stood in, and from 7 too low to 9 too high for the others. The permittivities were far better than guessing, but also missed the bars that were set beforehand: the static one through a few crystals with soft modes, and the electronic one narrowly.", "cell": {"method": "Both lattices are from r²SCAN+rVV10 in VASP, and the electrode is strained to fit the film. This is the pair's smallest fit, whose faces needn't be those that would grow. The learned potential PET-MAD, with D3's dispersion, relaxed 32 placings and chose the endings and how the two lie. r²SCAN+rVV10 in our DFT code then relaxed the stack to 0.01 eV/Å, within any symmetry that it nearly had, and with the electrode's last 3 Å held where that potential left it. The DFT runs have no spin. It wasn't searched for unstable modes, and nothing tests whether the two would react.", "film": {"bulk_lattice_lengths_A": [3.924, 3.924, 6.077], "atoms": 80, "thickness_between_outer_atoms_A": 22.7, "plane_at_the_interface_before_relaxing": "4 O"}, "electrode": {"bulk_lattice_lengths_A": [3.833, 3.833, 3.833], "atoms": 40, "thickness_between_outer_atoms_A": 9.2, "plane_at_the_interface_before_relaxing": "5 Ir", "strain_in_the_plane": "+2.4% and +0.3%"}, "shortest_distance_across": "2.07 Å, from the electrode's Ir to the film's O"}, "definitions": "The permittivity is along the film's normal. For a film of thickness t, 1/C per area is t/(ε ε₀) plus this one interface's inverse capacitance, and a capacitor's other interface adds its own. t counts from where the film would begin if all its atoms had the density of its middle, and each Å by which that plane is moved into the film adds 11.29/ε m²/F. A negative value only means that the film acts thinner than t. The added oxide thickness is the same quantity in Å of SiO₂. The electrode's imperfect screening is included. A small part of that, the Fermi level's rise within its bands, was worked out from its levels outside the program. Here t counts from 1.15 Å above the electrode's highest atom. Our DFT code's own output counts t from the input's dielectric_boundary, midway between the two sides, and lacks that small part, so it prints another value.", "with_relaxed_ions": {"method": "r²SCAN+rVV10, on 7×2 k-points with 0.15 eV of Gaussian smearing. A charged sheet over the film draws in 3×10¹² electrons per cm², and the values come from a straight line through the potential's change in the film. The ions relax in its field, at 0 K, with the film free along its normal and in shear but clamped in its plane. Constant forces cancel those that the first relaxation left.", "program": "Our DFT code (PAW, 500 eV)", "known_error": "The permittivity was a median of 4% from measurements at room temperature, on 39 crystals, but four of the five measured above 30 came out 18 to 110% too high. The inverse capacitance failed its check, and in trials on about 40 stacks a thicker film, a tighter relaxation or an electrode's finer k-mesh moved it by up to 0.8 m²/F, but for one that then fell into another structure.", "warnings": ["Some of these results are doubtful; see the notes after them."], "errors_from_the_lines_bend_and_any_leak_alone": {"permittivity": 0.4, "inverse_capacitance_m2_per_F": 0.08}, "static_permittivity": 25.3, "inverse_interface_capacitance_m2_per_F": -0.2, "added_oxide_thickness_A": -0.1, "notes_on_the_results": {"warnings": ["The gate stack's results may be inaccurate because the permittivity varies by 1.5% near the middle of the film. Use a thicker film of one material."]}}, "with_frozen_ions": {"method": "r²SCAN+rVV10, on 7×2 k-points with 0.15 eV of Gaussian smearing. A charged sheet over the film draws in 3×10¹² electrons per cm², and the values come from a straight line through the potential's change in the film. The ions are frozen.", "program": "Our DFT code (PAW, 500 eV)", "known_error": "The permittivity was 5% too high on average, against 36 measured crystals. This inverse capacitance wasn't compared with measurements. A k-mesh twice as fine moved it by up to 0.3 m²/F on ten electrodes. VASP repeated it within 0.5 on five of the six stacks that had a value in both codes.", "errors_from_the_lines_bend_and_any_leak_alone": {"permittivity": 0.03, "inverse_capacitance_m2_per_F": 0.2}, "electronic_permittivity": 4.42, "inverse_interface_capacitance_m2_per_F": -0.7, "added_oxide_thickness_A": -0.3}, "bulk_crystal": {"method": "The dielectric response of the film's bulk crystal in r²SCAN+rVV10, along the film's normal, at 0 K and in a fixed cell", "program": "our DFT code", "known_error": "Against measurements, the electronic value was 5% too high on average (41 crystals). The static one was a median of 5% off (43), but up to 60% too high where a mode is soft, and over three times too high in rutile.", "pressure_at_this_lattice_GPa": 0.3, "static_permittivity": 24.9, "electronic_permittivity": 4.42}, "structure": {"about": "As relaxed above. The first 80 atoms are the film's.", "cell_in_the_plane_A": [[3.924, 0.0], [0.0, 13.593]], "symbols": "O La O La O O La O La O O La O La O O La O La O O La O La O O La O La O O La O La O O La O La O O La O La O O La O La O O La O La O O La O La O O La O La O O La O La O O La O La O O La O La O Ir Ir Ir Ir Ir Ir Ir Ir Ir Ir Ir Ir Ir Ir Ir Ir Ir Ir Ir Ir Ir Ir Ir Ir Ir Ir Ir Ir Ir Ir Ir Ir Ir Ir Ir Ir Ir Ir Ir Ir", "positions_A": "3.93 2.29 39.80; 1.96 1.16 39.19; 0.00 0.03 37.68; 3.93 2.30 36.20; 1.96 1.16 35.54; 0.00 2.30 33.76; 1.96 1.16 33.10; 0.00 0.04 31.61; 0.00 2.30 30.11; 1.96 1.17 29.45; 0.00 2.29 27.66; 1.96 1.15 27.02; 0.01 -0.02 25.53; 0.02 2.31 24.10; 1.98 1.18 23.45; 0.03 2.29 21.67; 2.00 1.21 21.01; 0.09 0.19 19.38; 0.21 2.35 17.98; 2.21 1.30 17.10; 1.96 5.69 39.80; 3.93 4.56 39.19; 1.96 3.42 37.68; 1.96 5.69 36.20; 0.00 4.56 35.54; 1.96 5.69 33.76; 3.93 4.57 33.10; 1.96 3.44 31.59; 1.96 5.70 30.10; 3.92 4.56 29.43; 1.96 5.72 27.64; 3.92 4.56 27.00; 1.95 3.43 25.57; 1.94 5.75 24.04; 3.90 4.58 23.46; 1.92 5.69 21.65; 3.88 4.56 20.97; 1.97 3.42 19.40; 1.88 5.77 17.85; 3.80 4.45 17.11; 3.93 9.09 39.80; 1.96 7.96 39.19; 0.00 6.83 37.68; 3.93 9.09 36.20; 1.96 7.96 35.54; 0.00 9.09 33.75; 1.96 7.96 33.10; 0.00 6.81 31.60; 0.00 9.10 30.12; 1.96 7.96 29.46; 0.00 9.11 27.70; 1.96 8.00 27.00; -0.01 6.93 25.47; -0.01 9.08 23.94; 1.95 8.01 23.27; 3.91 9.08 21.27; 1.95 7.86 20.76; 3.85 6.36 19.40; 3.86 9.33 17.89; 1.88 8.10 18.23; 1.96 12.49 39.80; 3.93 11.35 39.19; 1.96 10.22 37.68; 1.96 12.49 36.20; 0.00 11.36 35.54; 1.96 12.49 33.76; 3.93 11.36 33.10; 1.97 10.23 31.62; 1.97 12.49 30.12; 3.93 11.36 29.47; 1.97 12.48 27.68; 3.93 11.36 27.02; 1.97 10.22 25.50; 1.97 12.48 24.04; 3.94 11.33 23.31; 1.98 12.56 21.62; 0.01 11.43 20.89; 1.95 10.73 19.29; 1.89 12.67 17.88; 3.86 11.62 17.12; 1.19 2.53 6.00; 3.15 1.17 7.15; 1.19 2.53 8.58; 3.15 1.17 9.92; 1.19 2.52 11.24; 3.13 1.17 12.62; 1.20 2.54 14.03; 3.14 1.16 15.24; 1.19 5.25 6.00; 3.15 3.89 7.15; 1.19 5.25 8.58; 3.15 3.87 9.90; 1.19 5.23 11.21; 3.18 3.88 12.60; 1.19 5.26 13.98; 3.14 3.97 15.21; 1.19 7.97 6.00; 3.15 6.61 7.15; 1.19 7.96 8.58; 3.15 6.59 9.90; 1.19 7.96 11.21; 3.14 6.59 12.51; 1.20 7.96 13.96; 3.16 6.67 15.10; 1.19 10.69 6.00; 3.15 9.32 7.15; 1.19 10.68 8.58; 3.15 9.33 9.89; 1.20 10.70 11.21; 3.16 9.33 12.49; 1.21 10.67 13.95; 3.14 9.27 15.07; 1.19 13.40 6.00; 3.15 12.04 7.15; 1.19 13.40 8.58; 3.15 12.06 9.89; 1.19 13.41 11.23; 3.17 12.05 12.58; 1.16 13.39 14.03; 3.15 11.93 15.19"}, "run_times": ["structure search with the learned potential PET-MAD and D3 (120 atoms): 130 s on 16 vCPUs (Intel Xeon).", "r²SCAN+rVV10 relaxation of the stack in our DFT code (120 atoms): 751 s on 16 vCPUs (AMD EPYC).", "r²SCAN+rVV10 gating of the stack with frozen ions in our DFT code (120 atoms): 637 s on 32 vCPUs (AMD EPYC).", "r²SCAN+rVV10 gating of the stack with relaxed ions in our DFT code (120 atoms): 2,826 s on 60 vCPUs (Intel Xeon).", "r²SCAN+rVV10 dielectric response of the bulk crystal in our DFT code (5 atoms): 27 s on 16 vCPUs (AMD EPYC)."]}